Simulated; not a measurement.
{"formula": "Pb2PtF8", "space_group": "C2/m", "property": "band gap", "method": {"name": "HSE06, without phonons or spin–orbit coupling, but for the values that name the coupling", "program": "dft", "known_error": "We have no test on such crystals, and in our tests on nine compounds of Pd, Pt or Ir without moments, none an oxide, fluoride or chloride, HSE06 missed the measured gap by 0.3 eV on average, either way."}, "notes": ["If this gap lies between the filled and the empty d levels of Pt, excitations within that shell can absorb light far below it.", "The change that spin–orbit coupling makes to the gap is from HSE06 made self-consistent with it.", "In our tests on five halides of Tl or Pb, HSE06's gap with the coupling was 0.4 to 1.0 eV narrower than the measured one.", "Coordinates of k are in the reciprocal axes of the conventional cell."], "caution": "The crystal's structure or ground state is in some doubt; see the notes after the results.", "structure": {"cell": {"a": 11.627, "b": 7.627, "c": 4.756, "beta": 122.13}, "sites": [["Pb", "4i", 0.3427, 0, 0.0271], ["Pt", "2a", 0, 0, 0], ["F", "4i", 0.1202, 0, 0.4784], ["F", "4i", 0.4185, 0, 0.649], ["F", "8j", 0.1195, 0.1793, 0.9965]], "relaxed_in": "r²SCAN", "starting_structure": "a calculated one from the Alexandria database"}, "values": {"band_gap_eV": 3.37, "gap_type": "indirect", "valence_top_at": "zone-boundary point k = (1, 0, −0.5)", "conduction_bottom_at": "zone-boundary point k = (0, 0, 0.5)", "least_direct_gap_eV": 3.58, "least_direct_gap_at": "zone-boundary point k = (0, 0, 0.5)", "band_gap_with_spin_orbit_eV": 3.37, "least_direct_gap_with_spin_orbit_eV": 3.63}, "ground_state": {"method": "r²SCAN", "program": "dft", "energy_above_hull_meV_per_atom": 8, "band_gap_eV": 2.14, "band_gap_with_spin_orbit_eV": 2.04, "magnetic_order": "none"}, "notes_on_the_results": {"notes": ["The remaining notes are on the crystal's structure and ground state.", "The crystal's relaxation moved far from the starting structure."]}, "run_times": {"this_property": ["HSE06 single point with band energies, 2 runs (11 atoms): 11 s (30 k-points, bands at 1 k-point) and 19 s (60 k-points, bands at 3 k-points) on 16 vCPUs (Intel Xeon).", "HSE06+SOC single point with band energies (11 atoms, 30 k-points, bands at 1 k-point): 3.2 min on 16 vCPUs (Intel Xeon).", "Together these used 60 vCPU-minutes."]}}